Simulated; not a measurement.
{"property": "capture of carriers at a defect's level", "host": "wurtzite AlN", "formula": "AlN", "space_group": "P6_3mc", "defect": "B on a site of Al next to B on a site of Al", "symbol": "B_Al–B_Al", "level": "(+1/0)", "series": ["Capture at the levels of B_Al–B_Al in wurtzite AlN", "Capture at the (+1/0) level of B_Al in wurtzite AlN, alone and with a neighbouring defect"], "method": "Every value is calculated by DFT, and not measured, in our plane-wave PAW DFT code. Each is under its method's name: the screened hybrid HSE06; DD-r²SCAN, which is r²SCAN with a share of 1/ε∞ = 0.236 of unscreened exact exchange; the middle-range hybrid HISS; or plain r²SCAN, whose gap is too narrow. The cell has 160 sites, on r²SCAN's lattice, with one mean-value k-point and smooth cutoffs centred on 480 eV (HSE06 and HISS) and 510 eV (DD-r²SCAN and r²SCAN). Each charge's start came from a search of many sites, shapes and spins in r²SCAN and HSE06, on an earlier build. HSE06 relaxed those starts. To find two states that a downhill path joins, one charge's structure is then given the other charge and relaxed. Each method relaxed both states at those spins, and followed each along the line through the minima, with closed shells kept unpolarised. Lower electronic states were searched for at both minima's structures, and not at the other points. The points take a looser SCF tolerance than the default, which moved a test's energy by under 0.2 meV. Where the carrier leaves its orbital on the defect, the difference of the two curves is extended as a straight line. Levels have Kumagai and Oba's correction (Phys. Rev. B 89, 195205), and count from that method's own band edges. The ions beyond the cell are added, as a second vibration that a point charge displaces, to the relaxation energies, Huang–Rhys factors, light, barriers and cross-sections. Cross-sections follow Alkauskas, Yan and Van de Walle (Phys. Rev. B 90, 075202), on each method's anharmonic curves. All take HSE06's electron–phonon coupling with the bands within 26 meV of the edge, uncorrected for the cell's charge, and a point charge's Sommerfeld factor at HSE06's harmonic mean mass. That analysis is by our own code. There is no spin–orbit coupling, dispersion term, vibrational entropy or narrowing of the gap by vibrations.", "lab_check": {"result": "This kind missed most of the marks that were set before it was compared with measurements. Only its levels passed. The figures are HSE06's, mostly for Si, Ge and GaN, and no gate oxide or silicon nitride was checked.", "levels": "Passed in HSE06 and DD-r²SCAN, and missed in the other two. 55 of 57 were found, and missed by 0.13 eV on average (10% of the gap), and by up to 0.67. DD-r²SCAN's missed by 0.13, HISS's by 0.18 and r²SCAN's by 0.28. Differences within a host missed by 0.14 eV, which is 90% of their mean size, though those over 0.2 eV had the right sign in 93% of pairs. The only three in oxides (Ga₂O₃ and ZnO) were all about 0.4 eV too shallow (34 to 71% of their depth). HSE06's gaps of GaN and AlN are 8% too narrow, and the other hybrids' 5 to 16% too wide. Oxides' gaps may be further off.", "relaxation_energies": "Missed. 20 were too large by 0.17 eV on average (53% of the measured mean), as an offset and not a factor, and the other hybrids' were larger still. In GaN about 0.07 eV of that comes from how the measured ones are defined. Changes within a host were good to 28%, and those over 0.1 eV had the right sign in 96% of pairs. Ten phonon energies were 37% too low, largely as they leave out the ions beyond the cell.", "light": "Missed. All 16 energies were too low, by 0.45 eV on average (17%; DD-r²SCAN's missed by 12% and HISS's by 11%) and by up to 1.3 in ZnO, though changes over 0.2 eV within a host all had the right sign. Ten widths in GaN were within 11% on average, but their order was unreliable.", "cross_sections": "Missed badly. 30 of 44 got a value. The 16 that release under three times their relaxation energy were off by a median factor of 10, and by up to 10⁵. The other 14 were off by a median factor of about 6,000, and by up to 10¹⁰ or more, nearly all too low, as were all 7 at attractive centres.", "barriers": "Missed. The cross-sections' own had a value for only 11, which missed by 0.02 eV on average, or as much as their size. Of the 16 classical barriers on the curves, 8 were under 0.1 eV, and the rest were 0.12 to 2.3 eV. So a high barrier or a small cross-section here doesn't show that the real capture is slow."}, "known_error": "A random sample, of 69 levels of 25 defects, was repeated in HSE06 in a cell about twice as large, at one k-point. In gaps over 2 eV the levels moved by 0.3% of the gap on average, the relaxation energies by 1.5% of their mean and the barriers by 5% of theirs. In narrower gaps those were 1.3%, 7% and 27%, the last mostly in a few cases. Cross-sections typically moved under twofold, but at worst by over 10⁵ (in Ge). By the later, fuller set of those repeats, about one in nine distances between the minima, and one in seven Huang–Rhys factors, moved by 10% or more. Searching 26 crossings in all coordinates changed their barriers by about 20% of their mean, and lowered 5 by over 0.1 eV. In a small cell, VASP's HSE06 repeated 172 sums of the two relaxation energies to 0.3% of their mean in the wider gaps, and to 0.5% in the narrower. In one more it ended in another electronic state, and was 55% higher. A barrier that rests on an extended curve is rough. Searching 61 defects again, with three times the random moves, found a lower state at 7 of their 183 stable charges (4%).", "definitions": "Q is the mass-weighted distance along the straight line from the higher charge's minimum (x = 0) to the lower's (x = 1). A charge's relaxation energy is its energy at the other's structure above its own minimum. Its phonon energy is from the cell's curvature along Q about that minimum, and its Huang–Rhys factor counts the phonons in its relaxation. A barrier on the curves is the least classical energy at which the two states meet, with the carrier at its band's edge. Tunnelling or a crossing off the line can make a real activation energy far lower, and a repulsive centre's field adds to it. Marcus's is (released − λ)²/4λ, for the mean relaxation energy λ, where the two are within twofold. A capture is inverted if it releases more than the final charge's relaxation energy. Light's energies are vertical ones, between the level and that band's edge. They're given where they lie in the gap and both charges keep the carrier on the defect, and don't show that it glows. A width is at half height, for a Gaussian. It takes one vibration along the line for all those in the cell, and so is narrower than they would give wherever soft and stiff ones both take part. A cross-section is for direct capture by many phonons alone, into one final structure, and is the coefficient over √(3kT/m), with the density-of-states mass. It leaves out capture through excited or hydrogen-like states, other vibrations, Auger capture and light, so a real one can be far larger. The carrier is taken to be in its band, though many oxides trap holes by themselves. A host's atom between the sites, with an empty site beside it, has sometimes just swung aside by about 1 Å, with its bonds whole. A small v is a vacancy.", "notes_with_values_in_HSE06_unless_they_name_another_method": ["Some of these results are doubtful; see the notes after them."], "band_gap_eV": {"HSE06": 5.59, "DD-r²SCAN": 6.65, "HISS": 6.62, "r²SCAN": 4.91}, "level_above_valence_band_eV": {"HSE06": 1.36, "DD-r²SCAN": 2.01, "HISS": 1.98, "r²SCAN": 0.85}, "distance_between_the_minima_u½Å": {"HSE06": 3.24, "DD-r²SCAN": 3.22, "HISS": 3.27, "r²SCAN": 3.14}, "longest_move_of_an_atom_Å": {"HSE06": 0.55, "DD-r²SCAN": 0.54, "HISS": 0.55, "r²SCAN": 0.53}, "part_of_each_relaxation_energy_from_ions_beyond_the_cell_eV": 0.2, "states": [{"charge": 1, "net_spin_μB": 1, "structure_in_HSE06": "One B lies 0.53 Å from a 4-fold site of Al, with 3 N at 1.52 Å. One B lies on a 4-fold site of Al, with 4 N at 1.60 to 1.66 Å. Those two atoms are 3.64 Å apart.", "relaxation_is_a_rough_one_from_an_extended_curve_in": "HSE06, DD-r²SCAN, HISS and r²SCAN", "relaxation_energy_eV": {"HSE06": 2.27, "DD-r²SCAN": 2.42, "HISS": 2.68, "r²SCAN": 1.88}, "phonon_energy_meV": {"HSE06": 51, "DD-r²SCAN": 53, "HISS": 53, "r²SCAN": 51}, "Huang_Rhys_factor": {"HSE06": 42.0, "DD-r²SCAN": 44.0, "HISS": 48.0, "r²SCAN": 35.0}}, {"charge": 0, "net_spin_μB": 0, "structure_in_HSE06": "One B lies on a 4-fold site of Al, with 4 N at 1.63 to 1.76 Å. One B lies on a 4-fold site of Al, with 4 N at 1.63 to 1.76 Å. Those two atoms are 3.01 Å apart.", "relaxation_energy_eV": {"HSE06": 1.04, "DD-r²SCAN": 1.02, "HISS": 1.03, "r²SCAN": 0.97}, "phonon_energy_meV": {"HSE06": 52, "DD-r²SCAN": 50, "HISS": 52, "r²SCAN": 48}, "Huang_Rhys_factor": {"HSE06": 18.0, "DD-r²SCAN": 18.0, "HISS": 18.0, "r²SCAN": 18.0}}], "electron_capture": {"reaction": "B_Al–B_Al(+1) + e⁻ → B_Al–B_Al(0)", "centre": "attractive", "energy_released_eV": {"HSE06": 4.23, "DD-r²SCAN": 4.63, "HISS": 4.64, "r²SCAN": 4.06}, "barrier_on_the_curves_eV": {"HSE06": "over 2.5", "DD-r²SCAN": "over 2.5", "HISS": "over 2.5", "r²SCAN": "over 2.5"}, "Marcus's_barrier_eV": {"r²SCAN": 1.21}, "emitted_light_eV": {"HSE06": 3.19, "DD-r²SCAN": 3.62, "HISS": 3.61, "r²SCAN": 3.08}, "its_width_at_0_K_eV": {"HSE06": 0.45, "DD-r²SCAN": 0.45, "HISS": 0.45, "r²SCAN": 0.45}, "doubts_on_the_cross_section": "In HSE06 the capture releases over three times its relaxation energy, where one vibration gives far too little, and other routes usually take over. An attractive centre often captures much faster through its hydrogen-like states.", "direct_multiphonon_cross_section_at_300_K_cm²": {"HSE06": "under 1e-24", "DD-r²SCAN": "under 1e-24", "HISS": "under 1e-24", "r²SCAN": "under 1e-24"}, "in_HSE06": {"coupling_eV_per_u½Å": 0.0089, "coupling_taken_at": "B_Al–B_Al(+1)", "Sommerfeld_factor_at_300_K": 11.0}}, "hole_capture": {"reaction": "B_Al–B_Al(0) + h⁺ → B_Al–B_Al(+1)", "centre": "neutral", "energy_released_eV": {"HSE06": 1.36, "DD-r²SCAN": 2.01, "HISS": 1.98, "r²SCAN": 0.85}, "barrier_rests_on_an_extended_curve_in": "HSE06, DD-r²SCAN, HISS and r²SCAN", "barrier_on_the_curves_eV": {"DD-r²SCAN": 0.03, "HISS": 0.06}, "Marcus's_barrier_eV": {"r²SCAN": 0.06}, "absorbed_light_that_frees_the_carrier_eV": {"HSE06": 2.4, "DD-r²SCAN": 3.03, "HISS": 3.01, "r²SCAN": 1.82}, "direct_multiphonon_cross_section_at_300_K_cm²": {"HSE06": 3.4e-16, "DD-r²SCAN": 8.2e-15, "HISS": 2.4e-15, "r²SCAN": 4.2e-17}, "its_range_among_the_hybrids_in_decades": 1.4, "in_HSE06": {"coupling_eV_per_u½Å": 0.03, "coupling_taken_at": "B_Al–B_Al(+1)", "Sommerfeld_factor_at_300_K": 1.0, "coefficient_at_300_K_cm³_per_s": 3.2e-09, "cross_section_cm²": {"150 K": 8.7e-17, "450 K": 6.7e-16}, "its_activation_energy_near_300_K_eV": 0.05}}, "agreement_between_methods": {"the_level_lies": {"in the gap's lower half": "HSE06, DD-r²SCAN, HISS and r²SCAN"}, "the_lower_barrier_on_the_curves_is": {"the hole's": "HSE06, DD-r²SCAN, HISS and r²SCAN"}, "the_electron's_capture_is": {"inverted": "HSE06, DD-r²SCAN, HISS and r²SCAN"}, "the_hole's_capture_is": {"not inverted": "HSE06, DD-r²SCAN, HISS and r²SCAN"}, "range_of_λ_among_the_hybrids_as_percent_of_its_mean": 11}, "atoms_in_HSE06": {"orbital_that_takes_the_carrier": "By Löwdin's projections at x = 0.4 and one k-point, which can make like atoms differ, it has 63% on N4 (mostly p) and 7% on N7 (mostly p), and 1% on the half of the atoms that is furthest from the defect.", "bonds_and_near_distances_that_change_most_Å_from_+1_to_0": ["N4–B1 2.842 → 1.764", "N3–B1 1.522 → 1.703", "N4–B2 1.595 → 1.755", "N1–B1 1.518 → 1.639", "N2–B1 1.521 → 1.633", "Al1–N2 1.983 → 1.906"], "columns": "atom | place at x = 0, in Å from the defect's middle | move to x = 1, in Å | moments at x = 0 and 1, in μB | Bader charges likewise", "nearest_atoms": ["B1 | 1.01 1.51 0.08 | -0.41 -0.32 -0.13 | 0.01 0.00 | 2.23 2.14", "B2 | -1.01 -1.51 -0.08 | 0.10 0.10 0.03 | 0.02 0.00 | 2.19 2.14", "N1 | 1.97 0.55 -0.59 | -0.02 -0.08 -0.03 | 0.01 0.00 | -2.41 -2.40", "N2 | 0.66 1.30 1.54 | -0.06 -0.06 0.04 | 0.01 0.00 | -2.41 -2.41", "N3 | 0.65 2.83 -0.59 | -0.09 -0.04 -0.03 | 0.01 0.00 | -2.41 -2.38", "N4 | -1.23 -0.06 -0.70 | 0.42 0.32 0.14 | 0.70 0.00 | -1.71 -2.24", "N5 | -0.97 -1.45 1.57 | 0.01 0.01 0.02 | 0.00 0.00 | -2.39 -2.41", "N6 | 0.37 -2.23 -0.62 | 0.03 0.00 0.01 | 0.00 0.00 | -2.39 -2.40", "N7 | -2.38 -2.27 -0.63 | 0.06 0.08 0.01 | 0.08 0.00 | -2.33 -2.38", "Al1 | -0.94 0.34 2.23 | -0.01 0.00 0.03 | 0.01 0.00 | 2.48 2.48"]}, "curves_in_HSE06": {"columns": "x | Q in u½Å | the cell's energy in eV above its own minimum, of B_Al–B_Al(+1) | of B_Al–B_Al(0). Brackets mark a point that the curve leaves out, as one charge's electrons are changing their state there or before it, and a dash one that wasn't obtained.", "points": ["-0.87 | -2.82 | 2.594 | 4.466", "-0.64 | -2.07 | 1.398 | 3.073", "-0.42 | -1.36 | 0.603 | 2.057", "-0.21 | -0.69 | 0.153 | 1.345", "0.00 | 0.00 | 0.000 | 0.844", "0.20 | 0.65 | 0.127 | 0.540", "0.40 | 1.30 | 0.477 | 0.343", "0.60 | 1.95 | 0.967 | 0.198", "0.80 | 2.60 | (1.434) | 0.072", "1.00 | 3.24 | (1.582) | 0.000", "1.31 | 4.26 | (2.175) | 0.613", "1.43 | 4.64 | (3.146) | 1.618", "1.50 | 4.87 | – | 2.675"]}, "host_crystal": {"primitive_cell_Å": ["3.1071 0.0000 0.0000", "-1.5536 2.6908 0.0000", "0.0000 0.0000 4.9789"], "supercell_matrix": [[-4, 0, 0], [1, -2, 2], [2, 5, 0]], "nearest_image_Å": 12.4, "means_over_directions_in_r²SCAN": {"optical_permittivity": 4.24, "static_permittivity": 8.23, "mean_longitudinal_optical_phonon_meV": 113}, "masses_of_one_band_and_valley_in_HSE06": {"electron": {"density_of_states": 0.3, "harmonic_mean": 0.3}, "hole": {"density_of_states": 1.6, "harmonic_mean": 0.64}}}, "notes_on_the_results": {"notes_with_values_in_HSE06_unless_they_name_another_method": ["This B_Al–B_Al(0) lies 0.02 eV above the lowest that was found at that charge. The level between the two charges' lowest states is at 1.34 eV from the valence band's edge.", "In the search for starts this pair at 0 lay above its separated parts at every Fermi level, so there it isn't bound, and would last only while they can't move.", "In HSE06, DD-r²SCAN, HISS and r²SCAN the bound on the electron's barrier holds only on this straight line. Two parabolas with the mean relaxation energy would cross at under half that height, so a bent path may be far lower.", "In HSE06 the carrier changes its orbital on the defect between the minima. The curves keep to one orbital, so barriers beyond that change are less sure."]}, "run_times": ["HSE06 relaxation and search for lower electronic states in our DFT code, 3 runs (160 atoms): 16 to 18 s each on one H100.", "HSE06 in our DFT code: both charges' relaxations, the points of both curves, and the searches for lower electronic states (160 atoms): 116 s on one H100.", "HSE06 relaxation of the perfect supercell, and band edges in the primitive cell, in our DFT code (160 atoms): 16 s on one H200.", "HSE06 electron–phonon couplings with the band edges in our DFT code (160 atoms): 58 s on one H100.", "DD-r²SCAN in our DFT code: both charges' relaxations, the points of both curves, and the searches for lower electronic states (160 atoms): 150 s on one H100.", "DD-r²SCAN relaxation of the perfect supercell, and band edges in the primitive cell, in our DFT code (160 atoms): 17 s on one H200.", "HISS in our DFT code: both charges' relaxations, the points of both curves, and the searches for lower electronic states (160 atoms): 183 s on one H100.", "HISS relaxation of the perfect supercell, and band edges in the primitive cell, in our DFT code (160 atoms): 34 s on one H200.", "r²SCAN in our DFT code: both charges' relaxations, the points of both curves, and the searches for lower electronic states (160 atoms): 387 s on 32 vCPUs (Intel Xeon 6975P-C).", "r²SCAN relaxation of the perfect supercell, and band edges in the primitive cell, in our DFT code (160 atoms): 12 s on one H200."]}